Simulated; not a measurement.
{"formula": "CsKCo2Br6", "space_group": "C2/c", "property": "relaxed structure and formation energy", "method": {"name": "r²SCAN+U+rVV10 (U = 2.3 eV on Co)", "program": "dft", "known_error": "On oxides and halides with a U in our tests, it missed measured formation enthalpies by 0.03 eV per atom and volumes by 2% on average. Its competing phases and elements may have used any of our builds. Put on one zero, their energies agreed within 0.13 meV per atom in nine of ten, but about one magnetic run in fifty ended in another state."}, "notes": ["A learned potential took the relaxation's first steps, and DFT finished it. No distortion of lower symmetry was looked for, except any that an order of spins or orbitals brings, so the crystal may be unstable against one.", "The hull is built from a list of measured and predicted phases of these elements, in the same method. Most of those were relaxed by a learned potential and then loosely by DFT, which in a few left the potential's cell as it was.", "The energies of the metals with a U, and of O₂, F₂ and Cl₂, each have a shift that is fitted to measured formation enthalpies.", "A label such as Br1 counts that element's sites, in the structure's order.", "The formation energy is relative to bcc Cs, bcc K, Co's fitted energy and solid Br₂.", "Our list of phases has no other structure of this formula, so none was compared.", "In our tests on five chlorides and bromides, the gap in r²SCAN with a U was up to 1.5 eV too narrow.", "r²SCAN+U+rVV10 can choose the wrong magnetic order, or give one to a crystal that really has none."], "caution": "Some of these results are doubtful; see the notes after them.", "values": {"formation_energy_eV_per_atom": -1.186, "energy_above_hull_meV_per_atom": 57, "band_gap_eV": 3.06, "gap_is_direct": true, "least_direct_gap_eV": 3.06, "density_g_per_cm3": 3.66, "volume_Å3_per_atom": 34.92, "magnetic_order": "antiferromagnetic", "kind_of_order_is_decided_in_this_method": true, "net_moment_μB_per_formula_unit": 0.0, "dimensions_of_bonding": 3, "is_polar": false, "nearest_neighbours_Å": {"Co–Br": 2.37, "K–Br": 3.16, "Cs–Br": 3.61}, "neighbours": {"Cs": "8 Br at 3.61 to 3.76 Å", "K": "6 Br (2 at 3.16, 2 at 3.19 and 2 at 3.20 Å) [KBr₆ octahedron, angles 75 to 114°]", "Co": "4 Br (1 at 2.37, 1 at 2.38 and 2 at 2.49 Å) [CoBr₄ tetrahedron, angles 102 to 116°]", "Br1": "1 Co at 2.37 Å, 2 K at 3.19 and 3.20 Å and 1 Cs at 3.66 Å", "Br2": "2 Co at 2.49 Å (124° apart) and 2 Cs at 3.75 and 3.76 Å", "Br3": "1 Co at 2.38 Å, 1 K at 3.16 Å and 1 Cs at 3.61 Å"}, "lowest_mixture_of_other_formulas": [{"formula": "CsCoBr3", "space_group": "P6_3/mmc", "share_of_atoms": 0.5, "formation_energy_eV_per_atom": -1.277, "structure_is_by_analogy": true}, {"formula": "KCoBr3", "space_group": "Pnma", "share_of_atoms": 0.5, "formation_energy_eV_per_atom": -1.208, "structure_is_by_analogy": true}], "energy_above_that_mixture_meV_per_atom": 57}, "structure": {"cell": {"a": 14.476, "b": 13.255, "c": 7.557, "beta": 105.54}, "sites": [["Cs", "4e", 0, 0.1897, 0.25], ["K", "4e", 0, 0.6155, 0.25], ["Co", "8f", 0.2145, 0.0839, 0.7524], ["Br", "8f", 0.1157, 0.4244, 0.168], ["Br", "8f", 0.1378, 0.0316, -0.004], ["Br", "8f", 0.1696, 0.2545, 0.6797]], "relaxed_in": "r²SCAN+U+rVV10 (U = 2.3 eV on Co)", "before_relaxation": {"source": "a calculated one from the Alexandria database", "space_group": "C2/c", "cell": {"a": 14.569, "b": 14.246, "c": 7.614, "beta": 103.07}, "sites": [["Cs", "4e", 0, 0.1817, 0.25], ["K", "4e", 0, 0.6067, 0.25], ["Co", "8f", 0.2162, 0.0797, 0.7614], ["Br", "8f", 0.1168, 0.4154, 0.1727], ["Br", "8f", 0.1523, 0.0321, 0.0219], ["Br", "8f", 0.1535, 0.2312, 0.6851]]}}, "notes_on_the_results": {"notes": ["Through its 4 Br, Co shares corners with 2 Co (Co–Br–Co 124°). That count leaves out Cs and K.", "Occupations of the d shells' natural orbitals, out of 1 for each spin, with U = 2.3 eV on Co: Co, majority 1.00 × 5 and minority 1.00, 0.99, 0.14, 0.11, 0.10.", "The electrons with a U may settle in several states, and this is the lowest that a search found in this cell.", "The band gap is direct, at the zone-boundary point k = (0.5, 0.5, 0). Here k is in the reciprocal axes of the conventional cell."]}, "run_times": {"relaxation_and_ground_state": ["The learned potential PET-OMat, first guess at the structure, which DFT may not use (20 atoms): 13 s on 4 vCPUs (AMD EPYC).", "r²SCAN+U+rVV10 single point, 23 runs (spin-polarised): from 7 s (20 atoms, 12 k-points, light settings) to 57 s (20 atoms, 60 k-points) on 16 vCPUs, summing to 9.1 min.", "r²SCAN+U+rVV10 single point (20 atoms, 12 k-points, light settings): 26 s on 4 vCPUs (Intel Xeon).", "r²SCAN+U+rVV10 search for the lowest filling of the orbitals, 2 runs (20 atoms, 4 k-points, spin-polarised, light settings): 61 s to 4.6 min each on 4 vCPUs (Intel Xeon).", "r²SCAN+U+rVV10 relaxation, 2 runs (20 atoms, 12 k-points, spin-polarised): 23 s (9 steps) and 35 s (2 steps) on 16 vCPUs.", "r²SCAN+U+rVV10 single point with band energies, 2 runs (20 atoms, 60 k-points, spin-polarised): 31 s (bands at 48 k-points) and 2.3 min (bands at 96 k-points) on 16 vCPUs.", "Together these used 3.9 vCPU-hours."]}}